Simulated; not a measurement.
{"formula": "Ca5PbBr12", "space_group": "C2/m", "property": "orbital make-up of the electronic states", "method": {"name": "r²SCAN+rVV10, with Löwdin's projections of the states", "program": "our DFT code", "known_error": "In our tests on 61 crystals, our DFT code and VASP agreed within 0.05 eV on a centre and 1 point on a share nine times in ten, but another choice of orbitals often changes a share by 10 to 60% of itself, and typically moves a centre by 0.1 eV, or by 0.3 for an early metal's d and 0.7 for a metal's p."}, "notes": ["Our DFT code projects the states on free atoms' orbitals, made orthogonal by Löwdin's method, and our own script averages over energy, so counts and shares are approximate.", "A shell's centre is the mean energy of the middle 80% of its filled states, over all its element's atoms, and its marks are the means around their 10% and 90% points. Its count includes its share of the bonds, so a formally empty shell has one too.", "Energies are from the valence-band top, and states are counted down to −17 eV. A shell may have gaps between its marks, so its centre is a mean and needn't be a level. Weight in a distant band can pull a mark far out, and the centre too.", "The shares of the highest filled and the lowest empty state are means over any states that are degenerate with them. Those within 0.3 eV can differ, since a flatter band nearby can outweigh that state.", "The rest of the states lies in shells that aren't named, such as most elements' outer s, or in no orbital, as between the atoms. Most metals' empty p shells aren't projected on, so their neighbours' counts and shares take in part of that weight.", "The empty d shell of Ca is projected on for the shares, and not for the counts.", "The d shell of Ca is wide enough to take in part of the neighbours' states, so its weight in the filled states can be too high.", "These states are calculated without spin–orbit coupling, which would split Br 4p and Pb 6p.", "The remaining notes are on the crystal's structure and ground state.", "Without spin–orbit coupling, the gap in r²SCAN+rVV10 of a halide of Tl or Pb is typically about 10% too narrow.", "With spin–orbit coupling a gap in r²SCAN+rVV10 is usually too narrow, so it needn't be nearer the real one than the gap without."], "structure": {"cell": {"a": 7.379, "b": 12.781, "c": 12.716, "beta": 101.16}, "sites": [["Ca", "2a", 0, 0, 0], ["Ca", "4g", 0, 0.3336, 0], ["Ca", "4h", 0, 0.1667, 0.5], ["Pb", "2d", 0, 0.5, 0.5], ["Br", "4i", 0.1952, 0, 0.6283], ["Br", "4i", 0.3749, 0, 0.1244], ["Br", "8j", 0.1257, 0.1666, 0.877], ["Br", "8j", 0.2166, 0.3262, 0.6283]], "relaxed_in": "r²SCAN+rVV10", "starting_structure": "a calculated one from the Alexandria database"}, "values": {"filled_shells": {"Pb 6s": {"electrons_per_atom": 2.0, "centre_eV": -6.21, "lower_mark_eV": -7.4, "upper_mark_eV": -0.2}, "Pb 6p": {"electrons_per_atom": 1.4, "centre_eV": null, "lower_mark_eV": null, "upper_mark_eV": -1.6}, "Br 4p": {"electrons_per_atom": 5.7, "centre_eV": -1.61, "lower_mark_eV": -2.6, "upper_mark_eV": -0.8}}, "shares_within_0.3_eV_of_the_valence_band_top_percent": {"Br 4p": 77, "Pb 6s": 18, "Ca 3d": 4, "the rest": 1}, "shares_within_0.3_eV_of_the_conduction_band_bottom_percent": {"Pb 6p": 68, "Br 4p": 15, "Ca 3d": 6, "the rest": 11}, "shares_of_the_highest_filled_state_percent": {"Br 4p": 80, "Pb 6s": 15, "Ca 3d": 3, "the rest": 1}, "shares_of_the_lowest_empty_state_percent": {"Pb 6p": 72, "Br 4p": 14, "the rest": 14}}, "ground_state": {"method": "r²SCAN+rVV10", "program": "our DFT code", "energy_above_hull_meV_per_atom": 7, "magnetic_order": "none"}, "notes_on_the_results": {"notes": ["Part of Pb 6p lies far down, among the s bands, which pull its lower mark down to −13.7 eV, and can pull its centre too, which comes out at −3.57 eV, so neither is given as a value."]}, "run_times": {"this_property": ["Our DFT code, r²SCAN+rVV10 single point with density of states, 2 runs (18 atoms, 48 k-points, 405-point k-mesh for the density of states): 77 s each on 16 vCPUs (Intel Xeon).", "Of these, the runs added for the analysis of the shells (methods run: r²SCAN+rVV10) used 21 vCPU-minutes.", "Of these, the runs added for the analysis of the band edges (methods run: r²SCAN+rVV10) used 21 vCPU-minutes.", "A calculation may also rest on runs that weren't added for it."]}}